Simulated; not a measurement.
{"material": "amorphous Zr₅₀Bi₄₀Nb₁₀ oxide", "nominal_atomic_percent": {"Bi": 14.04, "Nb": 3.51, "O": 64.91, "Zr": 17.54}, "how_its_cells_were_made": "The learned potential PET-MAD-S 1.6 cooled 6 melts of about 101 atoms (starting temperature 3600 to 4400 K) at 80 to 97 K/ps, with its pressure corrected to DFT's, to 45% of their starting temperature, and then to 300 K in a few ps. VASP, in r²SCAN+rVV10 without spin, then relaxed each glass's atoms and volume at 0 K. Springs kept the hot anions from pairing. So fast a quench leaves more disorder than a real glass has, and the composition may really crystallise or unmix.", "cell": "Number 3 of 6. One cell's values scatter about the glass's.", "atoms_in_the_cell": {"Bi": 14, "Nb": 4, "O": 67, "Zr": 18}, "structure": {"method": "A learned potential's quench, last relaxed in r²SCAN+rVV10 by our DFT code.", "cubic_cell_side_angstrom": 11.366, "positions_angstrom": {"Bi": [[10.01, 9.05, 8.28], [10.27, 2.47, 8.66], [8.36, 7.95, 0.07], [0.16, 7.21, 2.01], [5.69, 6.66, 7.17], [4.51, 1.2, 3.88], [3.49, 9.02, 1.71], [1.73, 3.65, 4.43], [8.86, 6.02, 4.49], [1.42, 0.64, 2.0], [10.69, 1.14, 5.17], [7.61, 2.32, 2.62], [10.92, 3.82, 1.73], [7.23, 4.23, 10.43]], "Nb": [[2.59, 7.27, 4.8], [9.5, 0.39, 11.13], [4.69, 9.37, 9.9], [8.7, 5.67, 8.06]], "O": [[4.1, 8.07, 3.59], [2.76, 3.39, 10.62], [10.26, 6.72, 8.04], [6.08, 0.9, 2.27], [2.85, 8.62, 10.29], [8.72, 1.43, 6.43], [2.12, 0.32, 10.1], [4.52, 10.9, 8.52], [6.8, 10.73, 7.04], [8.49, 8.37, 9.43], [9.2, 5.55, 10.11], [1.53, 8.67, 3.97], [1.71, 6.91, 6.48], [2.02, 6.1, 9.28], [6.45, 10.13, 10.09], [5.54, 10.67, 4.7], [3.65, 1.91, 1.2], [7.65, 4.24, 4.35], [5.77, 1.33, 10.46], [5.83, 8.42, 5.83], [6.75, 1.83, 4.71], [3.1, 10.78, 2.96], [4.1, 4.83, 8.47], [3.0, 9.08, 6.02], [6.09, 4.57, 6.41], [9.6, 10.6, 5.17], [8.33, 10.03, 0.74], [0.87, 11.33, 6.31], [7.85, 6.83, 6.82], [0.97, 2.0, 8.29], [2.41, 3.64, 6.8], [6.89, 5.8, 9.07], [8.12, 3.63, 8.48], [11.03, 3.27, 3.89], [7.99, 1.18, 0.62], [10.08, 5.62, 2.6], [2.02, 1.44, 4.08], [4.26, 8.39, 8.16], [10.48, 0.02, 1.33], [10.43, 1.99, 10.75], [1.41, 9.95, 1.02], [6.83, 6.7, 3.8], [6.12, 2.13, 7.47], [4.94, 4.24, 2.55], [5.16, 4.59, 11.06], [3.15, 5.99, 0.62], [0.23, 11.02, 3.61], [8.91, 0.95, 3.5], [10.47, 7.72, 0.11], [1.72, 9.97, 8.28], [3.57, 2.08, 8.54], [9.2, 4.54, 6.51], [3.49, 0.27, 6.09], [1.71, 3.71, 2.16], [9.95, 8.34, 2.86], [7.75, 9.81, 3.72], [4.31, 10.66, 0.03], [10.57, 10.44, 10.0], [1.74, 6.01, 3.78], [0.32, 5.37, 0.43], [4.24, 6.13, 5.28], [0.01, 4.33, 9.02], [5.72, 9.43, 1.87], [0.42, 8.17, 9.29], [5.31, 7.7, 10.54], [4.39, 3.28, 5.0], [8.48, 0.59, 9.37]], "Zr": [[7.64, 3.12, 6.3], [2.03, 3.9, 8.75], [6.62, 0.55, 8.72], [3.47, 4.04, 1.16], [1.17, 9.9, 10.41], [6.4, 11.03, 0.7], [4.04, 6.09, 10.27], [9.66, 10.26, 2.98], [2.19, 8.0, 8.06], [4.44, 3.36, 7.06], [6.09, 8.64, 3.81], [5.53, 4.93, 4.28], [4.8, 10.04, 6.58], [7.62, 11.32, 5.21], [1.97, 10.52, 4.82], [11.22, 6.19, 10.03], [3.74, 1.46, 10.62], [2.24, 0.53, 7.84]]}}, "density": {"method": "The volume that VASP's r²SCAN+rVV10 gave after the learned potential's quench.", "known_error": "It was 4% from the measured density (root mean square) in 45 oxide glasses and dense films.", "g_per_cm3": 6.8}, "thermal_conductivity": {"method": "Calculated by the harmonic theory of Allen and Feldman, in r²SCAN+rVV10 without spin, by our plane-wave PAW DFT code. That relaxed the cell's atoms again at its volume, to 0.003 eV/Å, and found its force constants by perturbation theory, at 500 eV and Γ. They were interpolated to 4×4×4 wavevectors, with the long-ranged forces of the Born charges. A mode's diffusivity sums its couplings to the others by the heat flux, and we gave that sum's delta function a Gaussian's standard deviation of 0.99 meV, which is four spacings of the lower half of the modes. The modes have Bose–Einstein statistics, and the structure is frozen at every temperature. Anharmonicity, the long free paths of sound waves, any electrons' heat and a film's interfaces are left out.", "known_error": "It usually reads low, and it failed its check on films. For about 55 bulk oxide glasses at room temperature, it gave a median 0.8 of the measured value, and 0.65 to 1.1 for eight in ten. About a quarter of those were measured as diffusivities, which we multiplied by our own heat capacities. For 19 oxide and nitride films the median was 0.8 too, but that range was 0.5 to 1.6, and it predicted the changes between one laboratory's films no better than assuming none. In–Zn and In–Ga–Zn oxides read 0.45 to 0.75, and no oxide of Hf or Zr could be checked. Other temperatures are nearly unchecked, and the cold values can be much lower still, as Si₃N₄'s was at 100 K.", "at_300_k_w_per_m_k": 0.692, "along_x_y_and_z_at_300_k_w_per_m_k": [0.69, 0.694, 0.691], "by_temperature_w_per_m_k": {"100 K": 0.321, "150 K": 0.462, "200 K": 0.567, "250 K": 0.64, "300 K": 0.692, "400 K": 0.755, "500 K": 0.789, "600 K": 0.809}}, "dielectric_response": {"method": "Perturbation theory in r²SCAN+rVV10 by our DFT code, on a shifted 2×2×2 mesh, with the ions' part from the harmonic modes at Γ. One soft mode can dominate that part in a cell.", "known_error": "These weren't themselves checked against measurements. In 356 oxide cells both constants were a median 2% above those of a method in VASP, whose static constant erred by about 25% against measured oxides. That one was 1.6 to 1.8 times too high for five of nine films with much La or Zr, and only 0.4 to 0.6 of the four highest measured constants, those of Nb₂O₅, SrTa₂O₆, LaLuO₃ and a bismuth borate.", "electronic_dielectric_constant": 5.05, "static_dielectric_constant": 26.5, "mean_born_charges_e": {"Bi": 4.24, "Nb": 5.95, "O": -2.63, "Zr": 5.18}}, "run_times": ["r²SCAN+rVV10 relaxation, perturbation theory with a field and Allen–Feldman sums in our DFT code (103 atoms): 587 s on 16 vCPUs (AMD EPYC)."]}